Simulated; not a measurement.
{"formula": "Fr2ZnTiS4", "space_group": "Fddd", "property": "orbital make-up of the electronic states", "method": {"name": "r²SCAN+rVV10, with Löwdin's projections of the states", "program": "our DFT code", "known_error": "In our tests on 61 crystals, our DFT code and VASP agreed within 0.05 eV on a centre and 1 point on a share nine times in ten, but another choice of orbitals often changes a share by 10 to 60% of itself, and typically moves a centre by 0.1 eV, or by 0.3 for an early metal's d and 0.7 for a metal's p."}, "notes": ["Our DFT code projects the states on free atoms' orbitals, made orthogonal by Löwdin's method, and our own script averages over energy, so counts and shares are approximate.", "A shell's centre is the mean energy of the middle 80% of its filled states, over all its element's atoms, and its marks are the means around their 10% and 90% points. Its count includes its share of the bonds, so a formally empty shell has one too.", "In our tests against measurement (in arXiv:1505.05245 and arXiv:2007.11150), r²SCAN put the d states of Zn and Cd 1.6 to 3.2 eV too high.", "Energies are from the valence-band top, and states are counted down to −17 eV. A shell may have gaps between its marks, so its centre is a mean and needn't be a level. Weight in a distant band can pull a mark far out, and the centre too.", "The shares of the highest filled and the lowest empty state are means over any states that are degenerate with them. Those within 0.3 eV can differ, since a flatter band nearby can outweigh that state.", "The rest of the states lies in shells that aren't named, such as most elements' outer s, or in no orbital, as between the atoms. Most metals' empty p shells aren't projected on, so their neighbours' counts and shares take in part of that weight.", "The values leave out spin–orbit coupling.", "The remaining notes are on the crystal's structure and ground state.", "Nearly all the compounds of Fr from which the hull is built are copies of like elements' compounds, so a missing competing phase is likelier than usual.", "The gap in r²SCAN+rVV10 is typically 20 to 30% too narrow, by our tests."], "values": {"filled_shells": {"Zn 3d": {"electrons_per_atom": 10.0, "centre_eV": -5.82, "lower_mark_eV": -6.1, "upper_mark_eV": -5.4}, "Ti 3d": {"electrons_per_atom": 2.7, "centre_eV": null, "lower_mark_eV": null, "upper_mark_eV": -1.2}, "S 3p": {"electrons_per_atom": 4.9, "centre_eV": -1.41, "lower_mark_eV": -3.3, "upper_mark_eV": -0.2}}, "shares_within_0.3_eV_of_the_valence_band_top_percent": {"S 3p": 95, "Zn 3d": 2, "Ti 3d": 1, "the rest": 3}, "shares_within_0.3_eV_of_the_conduction_band_bottom_percent": {"Ti 3d": 78, "S 3p": 12, "Zn 3d": 1, "the rest": 10}, "shares_of_the_highest_filled_state_percent": {"S 3p": 99, "the rest": 1}, "shares_of_the_lowest_empty_state_percent": {"Ti 3d": 79, "S 3p": 8, "Zn 3d": 1, "the rest": 13}}, "structure": {"origin_choice": 2, "cell": {"a": 5.733, "b": 14.055, "c": 25.075}, "sites": [["Fr", "16g", 0.125, 0.125, 0.4482], ["Zn", "8a", 0.125, 0.125, 0.125], ["Ti", "8b", 0.125, 0.125, 0.625], ["S", "32h", 0.1148, 0.284, 0.9255]], "relaxed_in": "r²SCAN+rVV10", "starting_structure": "a guess, made by putting other elements into another crystal's structure, with its cell estimated from like compounds, by learned potentials and a fit to DFT's volumes"}, "ground_state": {"method": "r²SCAN+rVV10", "program": "our DFT code", "energy_above_hull_meV_per_atom": 0, "magnetic_order": "none"}, "notes_on_the_results": {"notes": ["Part of Ti 3d lies far down, among the s bands, which pull its lower mark down to −6.7 eV, and can pull its centre too, which comes out at −1.74 eV, so neither is given as a value."]}, "run_times": {"this_property": ["Our DFT code, r²SCAN+rVV10 single point with density of states (16 atoms, 5×5×5 k-mesh, 11×11×11 k-mesh for the density of states): 2.4 min on 16 vCPUs (Intel Xeon)."]}}